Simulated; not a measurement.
{"formula": "TaB2", "space_group": "P6/mmm", "property": "sound speeds, the Debye temperature, and rough estimates of the thermal conductivity", "method": {"name": "Christoffel's equation for sound, starting from the crystal as relaxed in optB86b-vdW", "program": "VASP 6.6.1", "run_in": "optB86b-vdW", "by_quantity": ["Debye temperature, longitudinal speed of sound, transverse speed of sound: optB86b-vdW, from the elastic constants"], "in_general": "The elastic constants, from strained cells in the ground state's own method, give the speeds and the Debye temperature. Cahill's model gives the conductivity of a glass, and Slack's formula a rough one for the crystal, with no scattering calculated and the anharmonicity guessed from Poisson's ratio. In our test on 51 measured crystals, with r²SCAN's elastic constants, Slack's was typically off by a factor of 2.6, either way. The ground state's own program gives the stresses. Our own scripts fit the elastic constants to them, and apply the published formulas."}, "values": {"longitudinal_sound_speed_of_a_polycrystal_in_km/s": 6.83, "shear_sound_speed_of_a_polycrystal_in_km/s": 4.01, "Debye_mean_of_the_sound_speeds_in_km/s": 4.42, "highest_sound_speed_in_any_direction_in_km/s": 7.04, "lowest_sound_speed_in_any_direction_in_km/s": 3.47, "acoustic_impedance_of_a_polycrystal_in_MRayl": 83.5, "Debye_temperature_from_the_elastic_constants_in_K": 629, "least_lattice_thermal_conductivity_at_300_K_by_Cahill's_model_in_W/(m_K)": 1.47, "lattice_thermal_conductivity_at_300_K_by_Slack's_formula_in_W/(m_K)": null}, "structure": {"cell": {"a": 3.094, "c": 3.318}, "sites": [["Ta", "1a", 0, 0, 0], ["B", "2d", "1/3", "2/3", 0.5]], "relaxed_in": "optB86b-vdW", "starting_structure": "a measured one from the Crystallography Open Database"}, "notes_on_the_results": {"notes": ["Sound, from the elastic constants by VASP's optB86b-vdW: in a polycrystal 6.83 km/s lengthwise and 4.01 in shear, from a bulk modulus of 308 GPa, a shear modulus of 196 GPa and a density of 12.23 g/cm³. Its acoustic impedance is 83.5 MRayl.", "The three waves' speeds in km/s are 7.00, 4.32 and 4.16 along a; 6.00, 4.16 and 4.16 along c. Over all directions they range from 3.47 to 7.04.", "Debye temperature: 629 K, from a mean speed of 4.42 km/s, which is over the single crystal's directions and weights the slowest waves most.", "Cahill's model gives 1.47 W/(m K) at 300 K for the conductivity that its lattice would have as a glass, which is roughly the least that it could have.", "In optB86b-vdW it is a metal, whose electrons carry and scatter heat, so Slack's estimate is left out."]}, "run_times": {"this_calculation": ["The learned potential PET-OMat, finite-difference Hessian to precondition DFT's relaxation, 4 runs (3 atoms): 1 to 8 s each on 4 vCPUs (AMD EPYC), summing to 18 s.", "VASP, optB86b-vdW relaxation in a fixed cell for the elastic constants, 4 runs (3 atoms, 12,672 k-points): from 47 s (1 step) to 3.3 min (2 steps) on 16 vCPUs, summing to 8.1 min.", "Together these used 2.2 vCPU-hours."]}}